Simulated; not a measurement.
{"formula": "In3UBr7", "space_group": "P1", "property": "electric field gradients and quadrupole couplings", "method": {"name": "r²SCAN+U (U = 1 eV on uranium)", "program": "our DFT code", "known_error": "In our tests on 74 crystals, none a known magnet or with a U, 83 quadrupole couplings lay typically 10% from the measured ones, but small ones can be far off, and in four salts with nearly degenerate d orbitals Fe's Mössbauer splittings were mostly 1.6 to 3 times too large."}, "notes": ["The gradients are for atoms at rest. Vzz is the tensor's principal value of largest size. A coupling is the size of eQVzz/h, for the isotope's tabulated quadrupole moment Q (Stone, IAEA, INDC(NDS)-0833, 2021). A site's number counts its element's sites in the structure's order.", "Spin–orbit coupling is left out, which can move the gradients at and beside In and U. In our tests it moved some heavy elements' by next to nothing, and Bi's in Bi₂Se₃ by over half.", "The gradients are those of the magnetic state, whose order, uneven filling of the orbitals or slight distortion can give a site a gradient or an asymmetry that the structure's symmetry forbids. Where it makes a site's atoms differ, the largest is given. An NQR line leaves out the hyperfine field of that order, which would split it.", "The remaining notes are on the crystal's structure and ground state.", "The ground state's moments on uranium are the spins alone, without the orbital moments that spin–orbit coupling brings. The real moments on uranium, and their order, may be quite different, or they may vanish.", "In our tests on UO₂, CeO₂ and CeF₃, the gap in r²SCAN+U was about 1 to 3 eV too narrow (against the measured gaps in Chen and Kaltsoyannis, J. Phys. Chem. C 126, 11426, 2022; Lukens et al., Chemical Science, 2023; and Itoh et al., Journal of Luminescence, 2009).", "r²SCAN+U can choose the wrong magnetic order, or give one to a crystal that really has none."], "caution": "Some of these results are doubtful; see the notes after them.", "structure": {"cell": {"a": 7.191, "b": 7.617, "c": 8.222, "alpha": 108.19, "beta": 106.52, "gamma": 99.62}, "sites": [["In", "1a", 0, 0, 0], ["In", "1a", 0.2208, 0.9073, 0.593], ["In", "1a", 0.5515, 0.6579, 0.019], ["U", "1a", 0.6814, 0.3639, 0.4571], ["Br", "1a", 0.058, 0.5841, 0.7637], ["Br", "1a", 0.3598, 0.9679, 0.2775], ["Br", "1a", 0.3648, 0.3494, 0.1254], ["Br", "1a", 0.5713, 0.6984, 0.5958], ["Br", "1a", 0.6074, 0.2827, 0.7481], ["Br", "1a", 0.9, 0.0957, 0.3849], ["Br", "1a", 0.9018, 0.5387, 0.2804]], "relaxed_in": "r²SCAN+U (U = 1 eV on uranium)", "starting_structure": "a calculated one from the Alexandria database"}, "values": {"sites": {"In1": {"Vzz_1e21_V_per_m2": -5.69, "asymmetry": 0.43, "isotope": "115In", "quadrupole_coupling_size_MHz": 106, "highest_NQR_line_MHz": 17.4}, "In2": {"Vzz_1e21_V_per_m2": 2.64, "asymmetry": 0.37, "isotope": "115In", "quadrupole_coupling_size_MHz": 49.3, "highest_NQR_line_MHz": 8.12}, "In3": {"Vzz_1e21_V_per_m2": -4.82, "asymmetry": 0.47, "isotope": "115In", "quadrupole_coupling_size_MHz": 90.1, "highest_NQR_line_MHz": 14.7}, "U": {"Vzz_1e21_V_per_m2": null}, "Br1": {"Vzz_1e21_V_per_m2": 12.3, "asymmetry": 0.63, "Vzz_axis": "towards a neighbouring U", "isotope": "79Br", "quadrupole_coupling_size_MHz": 91.7, "highest_NQR_line_MHz": 48.7}, "Br2": {"Vzz_1e21_V_per_m2": 6.42, "asymmetry": 0.61, "Vzz_axis": "at 64° to its shortest bond (to In)", "isotope": "79Br", "quadrupole_coupling_size_MHz": 47.9, "highest_NQR_line_MHz": 25.4}, "Br3": {"Vzz_1e21_V_per_m2": -13.7, "asymmetry": 0.09, "Vzz_axis": "at 87° to its shortest bond (to U)", "isotope": "79Br", "quadrupole_coupling_size_MHz": 102, "highest_NQR_line_MHz": 51.1}, "Br4": {"Vzz_1e21_V_per_m2": 13.4, "asymmetry": 0.11, "Vzz_axis": "towards a neighbouring U", "isotope": "79Br", "quadrupole_coupling_size_MHz": 100, "highest_NQR_line_MHz": 50.1}, "Br5": {"Vzz_1e21_V_per_m2": 9.3, "asymmetry": 0.87, "Vzz_axis": "towards a neighbouring U", "isotope": "79Br", "quadrupole_coupling_size_MHz": 69.4, "highest_NQR_line_MHz": 38.9}, "Br6": {"Vzz_1e21_V_per_m2": -11.6, "asymmetry": 0.98, "isotope": "79Br", "quadrupole_coupling_size_MHz": 86.3, "highest_NQR_line_MHz": 49.7}, "Br7": {"Vzz_1e21_V_per_m2": 9.51, "asymmetry": 0.4, "Vzz_axis": "at 17° to its shortest bond (to U)", "isotope": "79Br", "quadrupole_coupling_size_MHz": 71.0, "highest_NQR_line_MHz": 36.4}}}, "ground_state": {"method": "r²SCAN+U", "program": "our DFT code", "energy_above_hull_meV_per_atom": 70, "magnetic_order": "ferromagnetic", "kind_of_order_is_decided_in_this_method": false}, "repeats": [{"of": "a calculation of field gradients", "report": ["Where the record gives no value, any figure that this repeat has for it isn't a value either.", "Electric field gradients at Br, by VASP in r²SCAN+U, for the crystal at rest. Vzz is the tensor's principal value of largest size, in 10²¹ V/m², and η its asymmetry. C_Q is the size of eQVzz/h, for ⁷⁹Br, which has spin 3/2 and Q = +308.7 mb. Every atom is held where it was in our DFT code's calculation of the field gradients.", "Br1: Vzz = +12.2 towards a neighbouring U and η = 0.62, so ⁷⁹Br has C_Q = 90.9 MHz and its NQR line at 48.3 MHz.", "Br2: Vzz = +6.51 at 65° to its shortest bond (to In) and η = 0.58, so ⁷⁹Br has C_Q = 48.6 MHz and its NQR line at 25.6 MHz.", "Br3: Vzz = −13.4 at 87° to its shortest bond (to U) and η = 0.12, so ⁷⁹Br has C_Q = 100 MHz and its NQR line at 50.1 MHz.", "Br4: Vzz = +12.9 towards a neighbouring U and η = 0.12, so ⁷⁹Br has C_Q = 96.3 MHz and its NQR line at 48.3 MHz.", "Br5: Vzz = +9.03 towards a neighbouring U and η = 0.87, so ⁷⁹Br has C_Q = 67.4 MHz and its NQR line at 37.7 MHz.", "Br6: Vzz = −11.2 at 89° to its shortest bond (to U) and η = 0.97, so ⁷⁹Br has C_Q = 83.9 MHz and its NQR line at 48.0 MHz.", "Br7: Vzz = +9.30 at 17° to its shortest bond (to U) and η = 0.40, so ⁷⁹Br has C_Q = 69.4 MHz and its NQR line at 35.6 MHz.", "Of these sites Br3 counts, since its gradient is the largest.", "Vzz at other sites: In1 −5.01, In2 +2.30, In3 −4.45, U +11.4. Vzz at U is unsure, since the f shell may be partly filled, and this calculation can't be relied on for which of its orbitals are filled.", "Spin–orbit coupling is left out, which can move the gradients at and beside In and U.", "VASP can't search for the lowest filling of the f orbitals, so it was started from the one that our DFT code found, and kept that.", "In our tests in r²SCAN, gradients of over 10²¹ V/m² differed between the two codes by 2.5% in the median, and by 14% or more at one site in ten.", "The number of sites follows from the structure, which the repeat holds, so it isn't checked."], "run_times": {"this_calculation": ["Our DFT code, r²SCAN+U single point, 3 runs (11 atoms, spin-polarised): from 41 s to 2.4 min (both of those: 36 k-points) on 16 vCPUs (Intel Xeon), summing to 5.3 min.", "Our DFT code, r²SCAN+U single point, 2 runs (11 atoms, 18 k-points, spin-polarised, light settings): 29 to 33 s each on 4 vCPUs (Intel Xeon).", "Our DFT code, r²SCAN+U search for the lowest filling of the orbitals, 2 runs (11 atoms, 8 k-points, spin-polarised, light settings): 29 s to 3.0 min each on 4 vCPUs (Intel Xeon)."]}}], "notes_on_the_results": {"notes": ["In 10²¹ V/m², Vzz comes out as +4.42 (asymmetry 0.32) at U. That isn't given as a value, since the f shell may be partly filled, and this calculation can't be relied on for which of its orbitals are filled.", "By Löwdin's projections, Br1's p orbital along the axis of Vzz holds 1.69 electrons, and the two across it 1.82 each on average; Br3's p orbital along the axis of Vzz holds 1.88 electrons, and the two across it 1.72 each on average; Br4's p orbital along the axis of Vzz holds 1.66 electrons, and the two across it 1.81 each on average. These counts move charge from anions to cations, so they compare only between sites with like neighbours, and to about 0.03 electron. In our tests an imbalance of under 0.2 electron followed the gradient poorly.", "Where the asymmetry is near 1, Vzz's sign and axis say little.", "The remaining notes are on the crystal's structure and ground state.", "The crystal's relaxation moved far from the starting structure.", "The crystal's relaxation began in space group Cm with 11 atoms in the primitive cell, and didn't keep that symmetry.", "The magnetic order is undecided, since the lowest states are too close to rank with confidence. The spins lie 7.2 Å or more apart and hardly couple, so they would be paramagnetic at all but the lowest temperatures.", "The gap depends on the order: in r²SCAN+U and on the same k-points, another state, with opposed spins and no net moment, has a gap that is 0.10 eV wider.", "The electrons with a U may settle in several states, and this is the lowest that a search found in this cell. An order of f orbitals can distort a crystal far more here than it really does."]}, "run_times": {"this_property": ["Our DFT code, r²SCAN+U single point with electric field gradients (11 atoms, 120 k-points, spin-polarised): 92 s on 16 vCPUs (Intel Xeon).", "Our DFT code, r²SCAN+U single point (11 atoms, 120 k-points, spin-polarised): 2.1 min on 16 vCPUs (Intel Xeon).", "Together these used 59 vCPU-minutes."]}}